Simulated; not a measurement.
{"formula": "Ni4IrZn3", "space_group": "Pmma", "property": "electric field gradients and quadrupole couplings", "method": {"name": "r²SCAN", "program": "our DFT code", "known_error": "These runs use's own PAW data, which differ from the ground state's."}, "notes": ["The gradients are for atoms at rest. Vzz is the tensor's principal value of largest size. A coupling is the size of eQVzz/h, for the isotope's tabulated quadrupole moment Q (Stone, IAEA, INDC(NDS)-0833, 2021). A site's number counts its element's sites in the structure's order.", "Spin–orbit coupling is left out, which can move the gradients at and beside Ir. In our tests it moved some heavy elements' by next to nothing, and Bi's in Bi₂Se₃ by over half."], "caution": "Some of these results are doubtful; see the notes after them.", "structure": {"cell": {"a": 8.379, "b": 5.204, "c": 4.356}, "sites": [["Ni", "4g", 0, 0.2496, 0], ["Ni", "4k", 0.25, 0.2479, 0.3549], ["Ir", "2c", 0, 0, 0.5], ["Zn", "2d", 0, 0.5, 0.5], ["Zn", "2e", 0.25, 0, 0.8621], ["Zn", "2f", 0.25, 0.5, 0.873]], "relaxed_in": "r²SCAN", "starting_structure": "a calculated one from the Alexandria database"}, "values": {"sites": {"Ni1": {"Vzz_1e21_V_per_m2": 2.4, "asymmetry": 0.65, "isotope": "61Ni", "quadrupole_coupling_size_MHz": 9.4, "highest_NQR_line_MHz": 5.02}, "Ni2": {"Vzz_1e21_V_per_m2": 1.28, "asymmetry": 0.87, "isotope": "61Ni", "quadrupole_coupling_size_MHz": 5.03, "highest_NQR_line_MHz": 2.81}, "Ir": {"Vzz_1e21_V_per_m2": 5.63, "asymmetry": 0.28, "Vzz_axis": "at 39° to its shortest bond (to Ni)", "isotope": "191Ir", "quadrupole_coupling_size_MHz": 111, "highest_NQR_line_MHz": 56.3}, "Zn1": {"Vzz_1e21_V_per_m2": -4.57, "asymmetry": 0.81, "isotope": "67Zn", "quadrupole_coupling_size_MHz": 13.5, "highest_NQR_line_MHz": 3.68}, "Zn2": {"Vzz_1e21_V_per_m2": 3.06, "asymmetry": 0.3, "isotope": "67Zn", "quadrupole_coupling_size_MHz": 9.04, "highest_NQR_line_MHz": 2.67}, "Zn3": {"Vzz_1e21_V_per_m2": 1.5, "asymmetry": 0.2, "isotope": "67Zn", "quadrupole_coupling_size_MHz": 4.42, "highest_NQR_line_MHz": 1.32}}}, "ground_state": {"method": "r²SCAN", "program": "our DFT code", "energy_above_hull_meV_per_atom": 46, "magnetic_order": "none"}, "notes_on_the_results": {"notes": ["By Löwdin's projections in our DFT code, Ir's d orbitals hold 8.26 electrons, and dxy + dx²−y² − (dxz + dyz)/2 − dz² is +0.02, with z along the axis of Vzz. These counts move charge from anions to cations, so they compare only between sites with like neighbours, and to about 0.03 electron. A positive imbalance makes Vzz more positive, but uneven p orbitals, which aren't counted, often outweigh it.", "The gradient at Ir is less sure than the known error says.", "The gradient at Ni1 and Ni2 is less sure than the known error says. In our repeats of gradients over 0.3 × 10²¹ V/m² that passed our other checks, our DFT code's and VASP's sizes differed by over a quarter at 17 of 48 sites of Ni, against 4% of the sites of most other elements.", "At Ni1, Ni2, Zn1, Zn2 and Zn3, a coarser mesh of k-points may change the gradient by up to a quarter, or by 0.04 × 10²¹ V/m² where it is small.", "Where the asymmetry is near 1, Vzz's sign and axis say little."]}, "run_times": {"this_property": ["Our DFT code, r²SCAN single point with electric field gradients (16 atoms, 990 k-points): 5.5 min on 4 vCPUs (Intel Xeon).", "Our DFT code, r²SCAN single point with electric field gradients on a coarser k-mesh as a check (16 atoms, 448 k-points): 48 s on 4 vCPUs (Intel Xeon).", "Our DFT code, r²SCAN single point (16 atoms, 448 k-points): 28 s on 16 vCPUs (Intel Xeon).", "Together these used 33 vCPU-minutes."]}}